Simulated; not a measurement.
{"property": "capture of carriers at a defect's level", "host": "bixbyite In₂O₃", "formula": "In2O3", "space_group": "Ia-3", "defect": "vanadium (V, which isn't a vacancy) on a site of In", "symbol": "V_In", "level": "(+2/+1)", "lies_on": "site 2 of In's 2 kinds (6 O at a mean 2.19 Å in the crystal)", "series": ["Capture at the levels of V_In in bixbyite In₂O₃", "Capture at the (+2/+1) level of V_In in bixbyite In₂O₃, alone and with a neighbouring defect", "Capture at the (+2/+1) level of defects on a site of In in bixbyite In₂O₃", "Capture at the (+2/+1) level of V on a cation's site, in several hosts"], "method": "Every value is calculated by DFT, and not measured, in our plane-wave PAW DFT code. Each is under its method's name: the screened hybrid HSE06; DD-r²SCAN, which is r²SCAN with a share of 1/ε∞ = 0.232 of unscreened exact exchange; the middle-range hybrid HISS; or plain r²SCAN, whose gap is too narrow. The cell has 160 sites, on r²SCAN's lattice, with one mean-value k-point and smooth cutoffs centred on 510 eV (HSE06 and HISS) and 540 eV (DD-r²SCAN and r²SCAN). Each charge's start came from a search of many sites, shapes and spins in r²SCAN and HSE06. HSE06 relaxed those starts. To find two states that a downhill path joins, one charge's structure is then given the other charge and relaxed. Each method relaxed both states at those spins, and followed each along the line through the minima, with closed shells kept unpolarised. Lower electronic states were searched for at both minima's structures, and not at the other points. The points take a looser SCF tolerance than the default, which moved a test's energy by under 0.2 meV. Where the carrier leaves its orbital on the defect, the difference of the two curves is extended as a straight line. Levels have Kumagai and Oba's correction (Phys. Rev. B 89, 195205), and count from that method's own band edges. The ions beyond the cell are added, as a second vibration that a point charge displaces, to the relaxation energies, Huang–Rhys factors, light, barriers and cross-sections. Cross-sections follow Alkauskas, Yan and Van de Walle (Phys. Rev. B 90, 075202), on each method's anharmonic curves. All take HSE06's electron–phonon coupling with the bands within 26 meV of the edge, uncorrected for the cell's charge, and a point charge's Sommerfeld factor at HSE06's harmonic mean mass. That analysis is by our own code. There is no spin–orbit coupling, dispersion term, vibrational entropy or narrowing of the gap by vibrations.", "lab_check": {"result": "This kind missed most of the marks that were set before it was compared with measurements. Only its levels passed. The figures are HSE06's, mostly for Si, Ge and GaN, and no gate oxide or silicon nitride was checked.", "levels": "Passed in HSE06 and DD-r²SCAN, and missed in the other two. 55 of 57 were found, and missed by 0.13 eV on average (10% of the gap), and by up to 0.67. DD-r²SCAN's missed by 0.13, HISS's by 0.18 and r²SCAN's by 0.28. Differences within a host missed by 0.14 eV, which is 90% of their mean size, though those over 0.2 eV had the right sign in 93% of pairs. The only three in oxides (Ga₂O₃ and ZnO) were all about 0.4 eV too shallow (34 to 71% of their depth). HSE06's gaps of GaN and AlN are 8% too narrow, and the other hybrids' 5 to 16% too wide. Oxides' gaps may be further off.", "relaxation_energies": "Missed. 20 were too large by 0.17 eV on average (53% of the measured mean), as an offset and not a factor, and the other hybrids' were larger still. In GaN about 0.07 eV of that comes from how the measured ones are defined. Changes within a host were good to 28%, and those over 0.1 eV had the right sign in 96% of pairs. Ten phonon energies were 37% too low, largely as they leave out the ions beyond the cell.", "light": "Missed. All 16 energies were too low, by 0.45 eV on average (17%; DD-r²SCAN's missed by 12% and HISS's by 11%) and by up to 1.3 in ZnO, though changes over 0.2 eV within a host all had the right sign. Ten widths in GaN were within 11% on average, but their order was unreliable.", "cross_sections": "Missed badly. 30 of 44 got a value. The 16 that release under three times their relaxation energy were off by a median factor of 10, and by up to 10⁵. The other 14 were off by a median factor of about 6,000, and by up to 10¹⁰ or more, nearly all too low, as were all 7 at attractive centres.", "barriers": "Missed. The cross-sections' own had a value for only 11, which missed by 0.02 eV on average, or as much as their size. Of the 16 classical barriers on the curves, 8 were under 0.1 eV, and the rest were 0.12 to 2.3 eV. So a high barrier or a small cross-section here doesn't show that the real capture is slow."}, "known_error": "A random sample, of 69 levels of 25 defects, was repeated in HSE06 in a cell about twice as large, at one k-point. In gaps over 2 eV the levels moved by 0.3% of the gap on average, the relaxation energies by 1.5% of their mean and the barriers by 5% of theirs. In narrower gaps those were 1.3%, 7% and 27%, the last mostly in a few cases. Cross-sections typically moved under twofold, but at worst by over 10⁵ (in Ge). By the later, fuller set of those repeats, about one in nine distances between the minima, and one in seven Huang–Rhys factors, moved by 10% or more. Searching 26 crossings in all coordinates changed their barriers by about 20% of their mean, and lowered 5 by over 0.1 eV. In a small cell, VASP's HSE06 repeated 172 sums of the two relaxation energies to 0.3% of their mean in the wider gaps, and to 0.5% in the narrower. In one more it ended in another electronic state, and was 55% higher. A barrier that rests on an extended curve is rough. Searching 47 defects again, with three times the random moves, found a state that was over 0.1 eV lower at 5 of their 154 stable charges (3%), all in oxides.", "definitions": "Q is the mass-weighted distance along the straight line from the higher charge's minimum (x = 0) to the lower's (x = 1). A charge's relaxation energy is its energy at the other's structure above its own minimum. Its phonon energy is from the cell's curvature along Q about that minimum, and its Huang–Rhys factor counts the phonons in its relaxation. A barrier on the curves is the least classical energy at which the two states meet, with the carrier at its band's edge. Tunnelling or a crossing off the line can make a real activation energy far lower, and a repulsive centre's field adds to it. Marcus's is (released − λ)²/4λ, for the mean relaxation energy λ, where the two are within twofold. A capture is inverted if it releases more than the final charge's relaxation energy. Light's energies are vertical ones, between the level and that band's edge. They're given where they lie in the gap and both charges keep the carrier on the defect, and don't show that it glows. A width is at half height, for a Gaussian. It takes one vibration along the line for all those in the cell, and so is narrower than they would give wherever soft and stiff ones both take part. A cross-section is for direct capture by many phonons alone, into one final structure, and is the coefficient over √(3kT/m), with the density-of-states mass. It leaves out capture through excited or hydrogen-like states, other vibrations, Auger capture and light, so a real one can be far larger. The carrier is taken to be in its band, though many oxides trap holes by themselves. A host's atom between the sites, with an empty site beside it, has sometimes just swung aside by about 1 Å, with its bonds whole. A small v is a vacancy.", "notes_with_values_in_HSE06_unless_they_name_another_method": ["In this host HSE06 traps a hole with no defect, about 0.12 eV from its band's edge. So a defect binds one only by as much as its level is deeper than that."], "band_gap_eV": {"HSE06": 2.6, "DD-r²SCAN": 3.52, "HISS": 3.55, "r²SCAN": 1.67}, "level_above_valence_band_eV": {"HSE06": 1.55, "DD-r²SCAN": 1.8, "HISS": 1.57, "r²SCAN": 1.26}, "distance_between_the_minima_u½Å": {"HSE06": 2.46, "DD-r²SCAN": 2.51, "HISS": 2.75, "r²SCAN": 2.04}, "longest_move_of_an_atom_Å": {"HSE06": 0.13, "DD-r²SCAN": 0.13, "HISS": 0.15, "r²SCAN": 0.11}, "part_of_each_relaxation_energy_from_ions_beyond_the_cell_eV": 0.22, "states": [{"charge": 2, "net_spin_μB": 0, "structure_in_HSE06": "One V lies on a 6-fold site of In, with 6 O at 1.76 to 2.32 Å.", "relaxation_energy_eV": {"HSE06": 1.0, "DD-r²SCAN": 1.05, "HISS": 1.16, "r²SCAN": 0.81}, "phonon_energy_meV": {"HSE06": 36, "DD-r²SCAN": 37, "HISS": 36, "r²SCAN": 37}, "Huang_Rhys_factor": {"HSE06": 25.0, "DD-r²SCAN": 26.0, "HISS": 29.0, "r²SCAN": 19.0}}, {"charge": 1, "net_spin_μB": 1, "structure_in_HSE06": "One V lies on a 6-fold site of In, with 6 O at 1.88 to 2.19 Å.", "relaxation_is_a_rough_one_from_an_extended_curve_in": "r²SCAN", "relaxation_energy_eV": {"HSE06": 1.16, "DD-r²SCAN": 1.23, "HISS": 1.36, "r²SCAN": 0.85}, "phonon_energy_meV": {"HSE06": 34, "DD-r²SCAN": 34, "HISS": 33, "r²SCAN": 36}, "Huang_Rhys_factor": {"HSE06": 31.0, "DD-r²SCAN": 32.0, "HISS": 38.0, "r²SCAN": 21.0}}], "electron_capture": {"reaction": "V_In(+2) + e⁻ → V_In(+1)", "centre": "attractive", "energy_released_eV": {"HSE06": 1.06, "DD-r²SCAN": 1.72, "HISS": 1.98, "r²SCAN": 0.41}, "barrier_on_the_curves_eV": {"HSE06": 0.0, "DD-r²SCAN": 0.04, "HISS": 0.06, "r²SCAN": 0.06}, "Marcus's_barrier_eV": {"HSE06": 0.0, "DD-r²SCAN": 0.07, "HISS": 0.1, "r²SCAN": 0.05}, "emitted_light_eV": {"DD-r²SCAN": 0.49, "HISS": 0.62}, "absorbed_light_that_frees_the_carrier_eV": {"HSE06": 2.06, "DD-r²SCAN": 2.77, "HISS": 3.14, "r²SCAN": 1.22}, "doubts_on_the_cross_section": "The coupling along the line is very weak, as it is where symmetry forbids it, so other vibrations, or a band just past the edge, may carry the capture. An attractive centre often captures much faster through its hydrogen-like states.", "direct_multiphonon_cross_section_at_300_K_cm²": {"HSE06": 6.5e-17, "DD-r²SCAN": 2.4e-17, "HISS": 1.6e-17, "r²SCAN": 4.8e-18}, "its_range_among_the_hybrids_in_decades": 0.6, "in_HSE06": {"coupling_eV_per_u½Å": 0.0009, "coupling_taken_at": "V_In(+1)", "Sommerfeld_factor_at_300_K": 14.0, "coefficient_at_300_K_cm³_per_s": 1.6e-09, "cross_section_cm²": {"150 K": 1.5e-16, "450 K": 3.8e-17}, "its_activation_energy_near_300_K_eV": -0.03}}, "hole_capture": {"reaction": "V_In(+1) + h⁺ → V_In(+2)", "centre": "repulsive", "energy_released_eV": {"HSE06": 1.55, "DD-r²SCAN": 1.8, "HISS": 1.57, "r²SCAN": 1.26}, "barrier_on_the_curves_eV": {"HISS": 0.05, "r²SCAN": 0.08}, "Marcus's_barrier_eV": {"HSE06": 0.05, "DD-r²SCAN": 0.09, "HISS": 0.02, "r²SCAN": 0.06}, "emitted_light_eV": {"HSE06": 0.55, "DD-r²SCAN": 0.75, "HISS": 0.41, "r²SCAN": 0.45}, "its_width_at_0_K_eV": {"DD-r²SCAN": 0.45}, "absorbed_light_that_frees_the_carrier_eV": {"DD-r²SCAN": 3.03, "HISS": 2.93}, "doubts_on_the_cross_section": "A point charge overstates the repulsion of so heavy or weakly screened a carrier.", "direct_multiphonon_cross_section_at_300_K_cm²": {"HSE06": 1.6e-22, "DD-r²SCAN": 2.2e-23, "HISS": 6.3e-22, "r²SCAN": 2e-22}, "its_range_among_the_hybrids_in_decades": 1.5, "in_HSE06": {"coupling_eV_per_u½Å": 0.0036, "coupling_taken_at": "V_In(+2)", "Sommerfeld_factor_at_300_K": 3.1e-06, "coefficient_at_300_K_cm³_per_s": 8.1e-16, "cross_section_cm²": {"150 K": 1.8e-24, "450 K": 1.6e-21}, "its_activation_energy_near_300_K_eV": 0.16}}, "agreement_between_methods": {"the_level_lies": {"in the gap's upper half": "HSE06, DD-r²SCAN and r²SCAN", "in the gap's lower half": "HISS"}, "the_lower_barrier_on_the_curves_is": {"the electron's": "HSE06 and DD-r²SCAN", "neither, within 0.05 eV or both too high": "HISS and r²SCAN"}, "the_electron's_capture_is": {"not inverted": "HSE06 and r²SCAN", "inverted": "DD-r²SCAN and HISS"}, "the_hole's_capture_is": {"inverted": "HSE06, DD-r²SCAN, HISS and r²SCAN"}, "range_of_λ_among_the_hybrids_as_percent_of_its_mean": 16}, "atoms_in_HSE06": {"orbital_that_takes_the_carrier": "By Löwdin's projections at x = 0.5 and one k-point, which can make like atoms differ, it has 78% on V1 (mostly d), 6% on O1 (mostly p) and 6% on O2 (mostly p), and 0% on the half of the atoms that is furthest from the defect.", "bonds_and_near_distances_that_change_most_Å_from_+2_to_+1": ["O1–V1 1.758 → 1.919", "O2–V1 1.758 → 1.919", "O6–V1 2.319 → 2.189", "O5–V1 2.319 → 2.189", "O2–In2 2.380 → 2.257", "In1–O1 2.380 → 2.257"], "columns": "atom | place at x = 0, in Å from the defect's middle | move to x = 1, in Å | moments at x = 0 and 1, in μB | Bader charges likewise", "nearest_atoms": ["V1 | 0.00 0.00 0.00 | -0.12 0.00 0.00 | 0.00 0.97 | 2.40 2.26", "O1 | 1.21 0.86 -0.94 | 0.03 0.03 -0.09 | 0.00 0.01 | -1.16 -1.27", "O2 | 1.21 -0.86 0.94 | 0.03 -0.03 0.09 | 0.00 0.01 | -1.16 -1.27", "O3 | -0.67 1.10 1.24 | -0.05 0.07 0.10 | 0.00 -0.02 | -1.17 -1.25", "O4 | -0.67 -1.10 -1.24 | -0.05 -0.07 -0.10 | 0.00 -0.02 | -1.17 -1.25", "O5 | -1.36 -1.42 1.22 | -0.01 0.06 -0.06 | 0.00 0.00 | -1.29 -1.30", "O6 | -1.36 1.42 -1.22 | -0.01 -0.06 0.06 | 0.00 0.00 | -1.29 -1.30", "In1 | 0.13 2.22 -2.56 | 0.02 -0.04 0.04 | 0.00 0.01 | 1.98 1.97", "In2 | 0.13 -2.22 2.56 | 0.02 0.04 -0.04 | 0.00 0.01 | 1.98 1.97"]}, "curves_in_HSE06": {"columns": "x | Q in u½Å | the cell's energy in eV above its own minimum, of V_In(+2) | of V_In(+1). Brackets mark a point that the curve leaves out, as one charge's electrons are changing their state there or before it, and a dash one that wasn't obtained.", "points": ["-1.41 | -3.45 | 2.635 | –", "-1.08 | -2.65 | 1.431 | –", "-0.74 | -1.83 | 0.630 | –", "-0.40 | -0.98 | 0.167 | (1.406)", "0.00 | 0.00 | 0.000 | 0.937", "0.25 | 0.61 | 0.057 | 0.511", "0.50 | 1.23 | 0.215 | 0.220", "0.75 | 1.84 | 0.460 | 0.054", "1.00 | 2.46 | 0.778 | 0.000", "1.40 | 3.44 | 1.420 | 0.130", "1.87 | 4.58 | 2.342 | 0.588", "2.35 | 5.77 | (3.501) | 1.384", "2.88 | 7.08 | – | 2.587"]}, "host_crystal": {"primitive_cell_Å": ["5.0785 5.0785 5.0785", "5.0785 -5.0785 -5.0785", "-5.0785 5.0785 -5.0785"], "supercell_matrix": [[-1, 1, 0], [-1, -1, -2], [-1, -2, -1]], "nearest_image_Å": 14.4, "means_over_directions_in_r²SCAN": {"optical_permittivity": 4.31, "static_permittivity": 10.5, "mean_longitudinal_optical_phonon_meV": 70}, "masses_of_one_band_and_valley_in_HSE06": {"electron": {"density_of_states": 0.22, "harmonic_mean": 0.22}, "hole": {"density_of_states": 5.0, "harmonic_mean": 4.4}}}, "run_times": ["HSE06 relaxation and search for lower electronic states in our DFT code, 3 runs (160 atoms): 24 to 53 s each on one H100.", "HSE06 in our DFT code: both charges' relaxations, the points of both curves, and the searches for lower electronic states (160 atoms): 225 s on one H100.", "HSE06 relaxation of the perfect supercell, and band edges in the primitive cell, in our DFT code (160 atoms): 18 s on one H200.", "HSE06 electron–phonon couplings with the band edges in our DFT code (160 atoms): 263 s on one H100.", "DD-r²SCAN in our DFT code: both charges' relaxations, the points of both curves, and the searches for lower electronic states (160 atoms): 334 s on one H100.", "DD-r²SCAN relaxation of the perfect supercell, and band edges in the primitive cell, in our DFT code (160 atoms): 17 s on one H100.", "HISS in our DFT code: both charges' relaxations, the points of both curves, and the searches for lower electronic states (160 atoms): 316 s on one H100.", "HISS relaxation of the perfect supercell, and band edges in the primitive cell, in our DFT code (160 atoms): 38 s on one H200.", "r²SCAN in our DFT code: both charges' relaxations, the points of both curves, and the searches for lower electronic states (160 atoms): 1,213 s on 32 vCPUs (AMD EPYC 9755).", "r²SCAN relaxation of the perfect supercell, and band edges in the primitive cell, in our DFT code (160 atoms): 28 s on 32 vCPUs (AMD EPYC)."]}